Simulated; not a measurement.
{"formula": "Ba2NiPd3Sn4", "space_group": "P-4m2", "property": "optical response and colour of a metal", "method": {"name": "r²SCAN", "program": "dft", "known_error": "In our tests on 21 metals, its reflectance near 633 nm missed the measured one by 4 percentage points in the median, but by 19 to 28 in copper, TiN and AuAl₂, and in an earlier test by 38 in VN."}, "notes": ["The spectrum is that of independent particles, without local fields or spin–orbit coupling. The free electrons' damping isn't calculated, but taken as 0.1 eV. The transitions between bands are smeared by 0.1 eV, and their lifetimes, which would smooth peaks and dips, are left out.", "A reflectance is a flat surface's at normal incidence, and the colour is that of its mirror reflection in daylight. They and ε are means over polarisations. The film is free-standing and has that mean ε, and the sunlight is AM1.5G. The sphere is far smaller than the wavelength, and a value for a range is a mean over photon energy.", "The lowest plasmon is taken as the first energy at which ε₁ rises through zero with an ε₂ under 2, or under 5 if that zero is sharp. The strongest peak of energy loss can lie far higher. Over 8 eV ε₁ often grazes zero, so the plasmon can be many eV wide, and another zero could have counted. Its energy hasn't been tested against measurement."], "structure": {"cell": {"a": 4.717, "c": 10.809}, "sites": [["Ba", "2g", 0, 0.5, 0.2445], ["Ni", "1a", 0, 0, 0], ["Pd", "1b", 0.5, 0.5, 0], ["Pd", "2g", 0, 0.5, 0.631], ["Sn", "1c", 0.5, 0.5, 0.5], ["Sn", "1d", 0, 0, 0.5], ["Sn", "2g", 0, 0.5, 0.89]], "relaxed_in": "r²SCAN", "starting_structure": "a calculated one from the Alexandria database"}, "values": {"unscreened_plasma_energy_of_free_electrons_eV": 4.23, "least_unscreened_plasma_energy_over_polarisations_eV": 2.85, "polarisation_of_plasmon_and_onset": "across c", "lowest_plasmon_eV": 11.3, "interband_onset_eV": null, "reflectance_percent": {"450 nm": 41, "550 nm": 57, "633 nm": 60, "650 nm": 62}, "permittivity_at_633_nm": {"ε1": -6.9, "ε2": 11}, "interband_ε2": {"0.5 eV": 54, "0.75 eV": 52, "1 eV": 30, "1.25 eV": 26, "1.5 eV": 18, "2 eV": 11, "3 eV": 5.8, "5 eV": 6.8}, "plasmonic_quality_−ε1/ε2_at_633_nm": 0.61, "colour_CIELAB": {"L*": 80, "a*": -4, "b*": 15, "C*": 15}, "sunlight_absorbed_by_an_opaque_piece_percent": 38, "daylight_through_a_10_nm_film_percent": 40, "width_of_hyperbolic_range_eV": 0.0, "absorption_of_a_small_sphere_in_water_um2_per_um3": {"400 to 700 nm": 31, "700 to 1350 nm": 5.7}, "mean_interband_ε2_from_800_to_2500_nm": 35}, "ground_state": {"method": "r²SCAN", "program": "dft", "energy_above_hull_meV_per_atom": 32, "magnetic_order": "none"}, "notes_on_the_results": {"notes": ["The free electrons' plasma energy is 4.23 eV (4.8 across c and 2.8 along c). The plasmon is given for light polarised across c, where the crystal conducts best. That polarisation's ε₁ first rises through zero at 3.38 eV, but with an ε₂ of 5.5 that is too damped to count as a plasmon. The lowest zero that is sharp, or has little loss, is the plasmon at 11.30 eV.", "Up to 8 eV, the mean ε₂ of the transitions between bands has a local peak of 7.5 at 4.7 eV. For light polarised across c, the ε₂ of the transitions between bands is already over 1 at 0.3 eV, the lowest energy that is looked at, so no onset is given. A clear window, in which it stays under 1 just above the plasmon, is looked for only where the plasmon lies under 5 eV.", "At 633 nm, depending on the polarisation, it reflects 62% across c and 57% along c, a contrast of 5 points.", "The absorption of a small sphere of it in water has no strong, clear peak between 0.5 and 5 eV, but rises to 65 μm² per μm³ by 5 eV. The sphere's plasmon needs ε₁ near −3.5 and a small ε₂.", "From 2.75 eV to 3.38 eV, ε₁ is negative for one polarisation and positive for another, and that is the widest of several such stretches. But to count as hyperbolic it has to be larger in size than ε₂ in both, and no such range is 0.05 eV wide. Within that stretch it comes nearest at 2.91 eV, where ε is −1.8 + 5.9i across c and 1.5 + 5.1i along c."]}, "run_times": {"this_property": ["r²SCAN single point with independent-particle optics (10 atoms, 256 k-points, 128-point k-mesh for the optics, 176 bands, k·p interpolation between the k-points): 3.2 min on 4 vCPUs (AMD EPYC)."]}}